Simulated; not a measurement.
{"formula": "WO2Br2", "space_group": "Cc", "property": "band gap", "method": {"name": "HSE06, without phonons or spin–orbit coupling, but for the values that name the coupling", "program": "dft", "known_error": "We have no test on such crystals, and in our tests on other compounds of early transition metals HSE06 was usually wider than the measured gap, mostly an edge of absorption, by 0.4 to 1.0 eV."}, "notes": ["HSE06's band edges were sought on its k-mesh, at points where the ground state's bands lie at or near their edges, and where its own levels pointed to a narrower gap. So a place that symmetry doesn't fix is usually taken from those bands, and is only rough.", "The change that spin–orbit coupling makes to the gap is from HSE06 made self-consistent with it.", "Coordinates of k are in the reciprocal axes of the conventional cell."], "values": {"band_gap_eV": 2.0, "gap_type": "indirect, but nearly direct", "valence_top_at": "near k = (0, 0.27, 0)", "conduction_bottom_at": "zone-boundary point k = (1, 0, 0)", "least_direct_gap_eV": 2.01, "least_direct_gap_at": "Γ", "band_gap_with_spin_orbit_eV": 1.82, "gap_type_with_spin_orbit": "direct, or nearly so", "least_direct_gap_with_spin_orbit_eV": 1.82}, "structure": {"cell": {"a": 15.64, "b": 3.86, "c": 7.568, "beta": 103.96}, "sites": [["W", "4a", 0, 0.0575, 0], ["O", "4a", 0, 0.0064, 0.7649], ["O", "4a", 0, 0.4878, 0.5137], ["Br", "4a", 0.1605, 0.0083, 0.6072], ["Br", "4a", 0.3395, 0.4918, 0.9472]], "relaxed_in": "r²SCAN+rVV10", "starting_structure": "a calculated one from the Open Quantum Materials Database"}, "ground_state": {"method": "r²SCAN+rVV10", "program": "dft", "energy_above_hull_meV_per_atom": 0, "band_gap_eV": 1.43, "band_gap_with_spin_orbit_eV": 1.26, "magnetic_order": "none"}, "run_times": {"this_property": ["HSE06 single point with band energies, 2 runs (10 atoms): 13 s (25 k-points, bands at 3 k-points) and 27 s (80 k-points, bands at 6 k-points) on 16 vCPUs (AMD EPYC).", "HSE06+SOC single point with band energies (10 atoms, 25 k-points, bands at 3 k-points): 82 s on 16 vCPUs (AMD EPYC).", "Together these used 33 vCPU-minutes."]}}